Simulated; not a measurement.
{"formula": "Fe3C", "space_group": "Pnma", "property": "relaxed structure and formation energy", "method": {"name": "r²SCAN", "program": "dft", "known_error": "On magnetic metals in our tests, it missed measured formation enthalpies by 0.08 eV per atom and volumes by 2% on average. Its competing phases and elements may have used one too. Put on one zero, their energies agreed within 0.13 meV per atom in nine of ten, but about one magnetic run in fifty ended in another state."}, "notes": ["A learned potential took the relaxation's first steps, and DFT finished it. No distortion of lower symmetry was looked for, except any that an order of spins or orbitals brings, so the crystal may be unstable against one.", "The hull is built from a list of measured and predicted phases of these elements, in the same method. Most of those were relaxed by a learned potential and then loosely by DFT, which in a few left the potential's cell as it was.", "In our tests the cohesive energies of 22 transition metals missed by 0.4 eV per atom on average, and a compound carries its elements' errors in proportion.", "The states at the Fermi level are averaged over about 0.1 eV.", "A label such as Fe1 counts that element's sites, in the structure's order.", "A real form can lie above another if it is made at high pressure or temperature. DFT can also misrank two forms, as r²SCAN puts rutile above anatase, and hcp Co above bcc.", "r²SCAN puts the magnetic metals Cr, Fe and Co too low in energy beside many of their compounds, so one that has been made can seem unstable, most of all where that element is among its competing phases. In our tests, the formation energies of CoSb, Co₂P, Zr₂Co, HfCo₂, FeGe, FeSi and Cr₃Si lay about 0.1 to 0.2 eV per atom above measured ones, but those of Pt's alloys with Cr or Fe (CrPt₃, FePt, FePt₃ and Fe₃Pt) lay about as far below.", "r²SCAN can give a metal moments that are too large, or that the real one lacks, and can choose the wrong order."], "caution": "Some of these results are doubtful; see the notes after them.", "structure": {"cell": {"a": 5.172, "b": 6.53, "c": 4.559}, "sites": [["Fe", "4c", 0.0394, 0.25, 0.1654], ["Fe", "8d", 0.1748, 0.0618, 0.6631], ["C", "4c", 0.3738, 0.25, 0.9386]], "relaxed_in": "r²SCAN", "before_relaxation": {"source": "a measured one from the Crystallography Open Database", "space_group": "Pnma", "cell": {"a": 5.092, "b": 6.741, "c": 4.527}, "sites": [["Fe", "4c", 0.0388, 0.25, 0.1578], ["Fe", "8d", 0.1834, 0.0689, 0.6656], ["C", "4c", 0.3764, 0.25, 0.9426]]}}, "values": {"formation_energy_eV_per_atom": 0.157, "energy_above_hull_meV_per_atom": 157, "cohesive_energy_eV_per_atom": 5.25, "band_gap_eV": 0.0, "states_at_fermi_level_per_eV_per_atom": 0.59, "unenhanced_sommerfeld_coefficient_mJ_per_K2_per_mol_of_atoms": 1.38, "density_g_per_cm3": 7.75, "volume_Å3_per_atom": 9.62, "magnetic_order": "ferromagnetic", "kind_of_order_is_decided_in_this_method": true, "net_moment_μB_per_formula_unit": 6.98, "dimensions_of_bonding": 3, "is_polar": false, "nearest_neighbours_Å": {"Fe–C": 2.0}, "neighbours": {"Fe1": "2 C at 2.00 and 2.01 Å (146° apart) and 12 Fe at 2.45 to 2.70 Å", "Fe2": "3 C (2 at 2.04 and 1 at 2.29 Å, the nearest two 99° apart) and 11 Fe at 2.45 to 2.70 Å", "C": "8 Fe (6 at 2.00 to 2.04 and 2 at 2.29 Å)"}, "lowest_mixture_of_other_formulas": [{"formula": "Fe", "share_of_atoms": 0.75}, {"formula": "C", "share_of_atoms": 0.25}], "energy_above_that_mixture_meV_per_atom": 157}, "measured": ["Measured at an unlisted temperature: a = 5.092 Å, b = 6.741 Å and c = 4.527 Å (Fruchart et al., Journal of Solid State Chemistry, 1984; COD 1008725). The relaxed volume is 0.9% smaller. In the measured cell, the relaxed fractional coordinates put every atom within 0.07 Å of its measured place.", "The measured enthalpy of formation is 0.049 eV per atom, taken here to be of the form with space group Pnma (quoted by Snarski-Adamski et al., arXiv:2409.07058, 2024).", "The measured magnetic order is ferromagnetic (quoted by Biele et al., International Journal of Thermophysics, 2022).", "The measured Curie temperature is 483 K (quoted by Snarski-Adamski et al., arXiv:2409.07058, 2024).", "The measured bulk modulus is 174 ± 8 GPa, in a fit that may span a magnetic transition, at room temperature, by x-ray diffraction under pressure (quoted by Umemoto and Ohtsuka, ISIJ International, 2022).", "The measured isotropic shear modulus is 74 GPa, corrected to full density, at room temperature, from ultrasonic speeds of sound, on a polycrystal (quoted by Umemoto and Ohtsuka, ISIJ International, 2022). In a magnet, the spins and their domains can soften a measured modulus.", "The measured isotropic Young's modulus is 191 GPa, with under 5% porosity, at room temperature, by a piezoelectric composite-bar method, on a sintered polycrystal (Umemoto et al., Journal of Metastable and Nanocrystalline Materials, 2003). In a magnet, the spins and their domains can soften a measured modulus.", "The measured isotropic Poisson's ratio is 0.301, corrected to full density, at room temperature, from ultrasonic speeds of sound, on a polycrystal (quoted by Umemoto and Ohtsuka, ISIJ International, 2022).", "The measured hardness is 9.93 GPa, a Vickers hardness, under 0.98 N, at room temperature, on primary crystals in an iron–carbon alloy (quoted by Umemoto and Ohtsuka, ISIJ International, 2022).", "The measured longitudinal speed of sound is 5.87 km/s, corrected for 2% porosity, at room temperature, by ultrasonic pulses, on a polycrystal (quoted by Umemoto and Ohtsuka, ISIJ International, 2022).", "The measured transverse speed of sound is 3.1 km/s, corrected for 2% porosity, at room temperature, by ultrasonic pulses, on a polycrystal (quoted by Umemoto and Ohtsuka, ISIJ International, 2022).", "The measured heat capacity is 26.48 J/(K·mol of atoms), at 298 K, from a thermochemical table (quoted by the CRC Handbook of Chemistry and Physics, 2000).", "The measured standard entropy is 26.15 J/(K·mol of atoms), at 298 K (quoted by the CRC Handbook of Chemistry and Physics, 2000).", "The measured linear thermal expansion is about 4.33 × 10⁻⁶/K, lowered by an Invar effect, at 300 K, by neutron powder diffraction (quoted by Wood et al., Journal of Applied Crystallography, 2004).", "A measured enthalpy of formation is usually for about 298 K, and from the elements in their standard states. It includes zero-point motion and the heat that the compound and its elements take up from 0 K, which a calculated formation energy leaves out.", "A real order can be non-collinear, or repeat over a longer distance than any of the few arrangements that are calculated.", "Measured: Sommerfeld coefficient 1.56 mJ/(K²·mol of atoms).", "Measured: band gap 0 eV (a metal, no gap).", "Measured: density 7.64 g/cm³ (cementite).", "Measured: density 7.7 g/cm³ (cementite, 300 K, powder X-ray diffraction).", "Measured: density 7.694 g/cm³ (cementite).", "Measured: formation enthalpy 0.065 eV/atom (298 K).", "Measured: formation enthalpy 25.1 kJ/mol (298 K).", "Measured: saturation moment per atom 1.2 μB (cementite, 291 K, average per Fe atom at 18 C).", "Measured: volume 9.66 Å³/atom (60 K, diffraction).", "Measured: volume 9.68 Å³/atom (220 K, diffraction).", "Measured: volume 9.68 Å³/atom (200 K, diffraction)."], "notes_on_the_results": {"notes": ["In a separate calculation of its elastic constants at 0 K, a strain lowered the structure's energy, so it came out mechanically unstable. These values are for it undistorted.", "The formation energy is relative to ferromagnetic bcc Fe and graphite.", "Another structure of this formula, one from the Materials Project in space group P6_322, lies 8 meV per atom below the crystal. That structure has a formation energy of 0.149 eV per atom and 10.2 Å³ per atom, and is listed with 8 atoms in its primitive cell. On its own mesh of k-points, that structure's gap is zero in r²SCAN. The Materials Project or the COD lists a sample in that space group.", "The relaxed crystal is itself among the listed phases, one from the Materials Project, and the Materials Project or the COD lists a sample in its space group."]}, "run_times": {"relaxation_and_ground_state": ["r²SCAN single point, 2 runs (16 atoms): 13 s (280 k-points, light settings) and 14 s (72 k-points, spin-polarised) on 4 vCPUs (AMD EPYC).", "r²SCAN single point, 18 runs (spin-polarised): from 12 s (16 atoms, 280 k-points, light settings) to 30 s (16 atoms, 560 k-points) on 16 vCPUs (AMD EPYC), summing to 4.9 min.", "r²SCAN relaxation, 6 runs (16 atoms, spin-polarised): from 22 s (240 k-points, 2 steps) to 46 s (560 k-points, 8 steps) on 16 vCPUs (AMD EPYC), summing to 3.3 min.", "r²SCAN single point with band energies (16 atoms, 560 k-points, bands at 250 k-points, spin-polarised): 43 s on 16 vCPUs (AMD EPYC).", "Together these used 2.4 vCPU-hours."]}}